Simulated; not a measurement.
{"material": "NaSbO₃/Sr₀.₅Ca₀.₅TiO₃ on Sr₀.₅Ca₀.₅TiO₃(001)", "family": "junctions of perovskite oxides", "design": {"substrate": "Sr0.5Ca0.5TiO3", "face": "001", "first": "NaSbO3", "second": "Sr0.5Ca0.5TiO3"}, "junction": "NaSbO₃/Sr₀.₅Ca₀.₅TiO₃ on Sr₀.₅Ca₀.₅TiO₃(001)", "structure": "perovskite", "substrate": "Sr₀.₅Ca₀.₅TiO₃", "face": "(001)", "method": {"program": "dft", "version": "0.2.0 for most permittivities and relaxations of superlattices", "settings": "PAW at 520 eV. Each layer is relaxed in r²SCAN as a strained bulk crystal. Its band edges are those of a dielectric-dependent hybrid, which is PBE0 with its share of exact exchange set once to the inverse of the layer's electronic permittivity in r²SCAN. r²SCAN adds the shifts from a finer k-mesh and from spin–orbit coupling. The potentials at the atoms of an r²SCAN superlattice line up the two layers, whose middles are held while the interfaces relax, and the barriers are the mean of its two interfaces'."}, "check_against_measurements": {"summary": "The barrier for holes was compared with five measured junctions (Schafranek et al., 2011; Treske et al., 2015; Baniecki et al., 2017; Kim et al., 2019; Hoffmann et al., 2026), which are too few for a verdict. Two of the five are photoemission values that their authors think 0.3 and 0.4 eV too small, and two more junctions were left out since laboratories disagree. Its mean error was 0.58 eV in a value, more than the measured values' mean size of 0.34 eV, and 0.43 eV in a change between two junctions, which beats predicting no change (0.73 eV) only through one of the five. Two barriers calculated as 1.1 eV were measured as 0.16 and 0.30 eV, and one calculated as −0.54 eV as 0.15 eV. HSE06, which hadn't been chosen beforehand, did better on the same five, with 0.37 eV in a value and 0.16 eV in a change. The barrier for electrons did worse than predicting no change, with a mean error of 1.2 eV on six junctions, whose values were derived from valence offsets and gaps, or from tunnelling fits that their authors call underestimates (Kim et al., 2017 and 2019; Cho et al., 2021). Alloys and the gaps are unchecked.", "properties": {"barrier for holes": {"bar": "missed, with too few cases, an error in a change of 0.43 eV, against a bar of 0.35 and 0.73 for predicting no change, and an error in a value of 0.58 eV, against a bar of 0.17", "least_change_taken_as_resolved": "0.75 eV"}}, "failed": {"barrier for electrons": "an error in a change of 0.83 eV, against a bar of 0.13 and 0.27 for predicting no change"}}, "warnings": "An alloy is one small ordered cell, the interfaces are undoped, and the atoms don't vibrate. Whether a layer could be grown, or would relax its strain, separate or take another structure, is untested. Each bulk layer keeps a centre of inversion, so a ferroelectric is calculated unpolarised. The superlattice's free planes can polarise. In five junctions with a titanate, barring their moves in the plane changed the r²SCAN line-up by up to 0.05 eV. Relaxed in the DFT code's r²SCAN, eleven alloys' lattice constants lay from 0.1% below to 0.8% above the interpolated ones, so an alloy's strains can be out by that much. Two B cations in equal amounts are in rock-salt order, whose gap may be far from a random alloy's. The layers share an AO plane at one interface and a BO₂ plane at the other, and the barriers are the mean of the two. Those planes leave no charge even where the cations' valences differ, so any electron gas is left out.", "definitions": "The barrier for electrons is the second layer's conduction edge less the first's, and that for holes is the first's valence edge less the second's. Of the four methods, the last is the result, and the only one that the check against measurements speaks of. The substrate only sets the lattice in the plane. Strain is positive under tension, against a lattice that in an alloy is interpolated linearly between calculated ones.", "barriers_from_the_first_layer_into_the_second_eV": {"r²SCAN": {"electrons": 0.997, "holes": -0.498}, "HSE06": {"electrons": 1.378, "holes": -0.676}, "dielectric-dependent hybrid": {"electrons": 1.15, "holes": -1.135}, "that hybrid with spin–orbit coupling": {"electrons": 1.143, "holes": -1.136}}, "calculated_alignment": "staggered (type II)", "layers": [{"material": "NaSbO₃", "is_an_ordered_model_of_an_alloy": false, "strains_along_the_cell_vectors_in_the_plane_percent": [0.66, 0.66], "principal_strains_in_the_plane_percent": [0.66, 0.66], "strain_along_the_growth_percent": -0.15, "mean_bonds_A": {"Sb–O": 1.986}, "mean_B_O_B_angles_degrees": {"in the plane": 152.1, "across the plane": 151.0}, "electronic_permittivity_r2scan": 3.94, "share_of_exact_exchange": 0.254, "orbitals_of_the_edges_r2scan": {"valence": {"O 2p": 0.999}, "conduction": {"O 2s": 0.178, "O 2p": 0.435, "Sb 5s": 0.322, "Na 3s": 0.062}}, "gap_eV": {"r²SCAN": 1.985, "HSE06": 2.873, "dielectric-dependent hybrid": 3.634, "that hybrid with spin–orbit coupling": 3.639}, "structure_before_relaxing_A": {"symbols": ["O", "O", "O", "O", "O", "O", "O", "O", "O", "O", "O", "O", "Sb", "Sb", "Sb", "Sb", "Na", "Na", "Na", "Na"], "cell": [[5.462, 0.0, 0.0], [0.0, 5.462, 0.0], [0.0, 0.0, 7.642616]], "positions": [[1.22895, 1.50205, -0.191078], [3.95995, 1.22895, 0.191078], [1.50205, 4.23305, -0.191078], [4.23305, 3.95995, 0.191078], [0.273081, 0.0, 1.910654], [2.457919, 2.731, 1.910654], [1.22895, 1.50205, 4.012387], [3.95995, 1.22895, 3.63023], [1.50205, 4.23305, 4.012387], [4.23305, 3.95995, 3.63023], [-0.273081, 0.0, 5.731962], [3.004081, 2.731, 5.731962], [0.0, 0.0, 0.0], [2.731, 2.731, 0.0], [0.0, 0.0, 3.821308], [2.731, 2.731, 3.821308], [2.731, 0.0, 1.910654], [0.0, 2.731, 1.910654], [2.731, 0.0, 5.731962], [0.0, 2.731, 5.731962]]}, "structure_after_relaxing_A": {"symbols": ["O", "O", "O", "O", "O", "O", "O", "O", "O", "O", "O", "O", "Sb", "Sb", "Sb", "Sb", "Na", "Na", "Na", "Na"], "cell": [[5.462, 0.0, 0.0], [0.0, 5.462, 0.0], [0.0, 0.0, 7.661829]], "positions": [[1.125279, 1.59663, 7.317495], [3.856279, 1.13437, 0.344334], [1.605721, 4.32763, 7.317495], [4.336721, 3.86537, 0.344334], [0.47986, 0.122929, 1.915457], [2.25114, 2.853929, 1.915457], [1.125279, 1.59663, 4.175249], [3.856279, 1.13437, 3.48658], [1.605721, 4.32763, 4.175249], [4.336721, 3.86537, 3.48658], [4.98214, -0.122929, 5.746372], [3.21086, 2.608071, 5.746372], [0.0, 0.0, -0.0], [2.731, 2.731, -0.0], [0.0, -0.0, 3.830914], [2.731, 2.731, 3.830914], [2.770558, -0.198089, 1.915457], [-0.039558, 2.532911, 1.915457], [2.691442, 0.198089, 5.746372], [0.039558, 2.929089, 5.746372]]}}, {"material": "Sr₀.₅Ca₀.₅TiO₃", "is_an_ordered_model_of_an_alloy": true, "strains_along_the_cell_vectors_in_the_plane_percent": [0.0, 0.0], "principal_strains_in_the_plane_percent": [0.0, 0.0], "strain_along_the_growth_percent": 0.26, "mean_bonds_A": {"Ti–O": 1.958}, "mean_B_O_B_angles_degrees": {"in the plane": 162.3, "across the plane": 162.0}, "electronic_permittivity_r2scan": 5.66, "share_of_exact_exchange": 0.177, "orbitals_of_the_edges_r2scan": {"valence": {"O 2p": 0.995}, "conduction": {"O 2p": 0.026, "Ti 3d": 0.974}}, "gap_eV": {"r²SCAN": 2.484, "HSE06": 3.575, "dielectric-dependent hybrid": 3.65, "that hybrid with spin–orbit coupling": 3.646}, "structure_before_relaxing_A": {"symbols": ["O", "O", "O", "O", "O", "O", "O", "O", "O", "O", "O", "O", "Ti", "Ti", "Ti", "Ti", "Sr", "Ca", "Sr", "Ca"], "cell": [[5.462, 0.0, 0.0], [0.0, 5.462, 0.0], [0.0, 0.0, 7.725]], "positions": [[1.22895, 1.50205, -0.193111], [3.95995, 1.22895, 0.193111], [1.50205, 4.23305, -0.193111], [4.23305, 3.95995, 0.193111], [0.27312, 0.0, 1.93125], [2.45788, 2.731, 1.93125], [1.22895, 1.50205, 4.055611], [3.95995, 1.22895, 3.669389], [1.50205, 4.23305, 4.055611], [4.23305, 3.95995, 3.669389], [-0.27312, 0.0, 5.79375], [3.00412, 2.731, 5.79375], [0.0, 0.0, 0.0], [2.731, 2.731, 0.0], [0.0, 0.0, 3.8625], [2.731, 2.731, 3.8625], [2.731, 0.0, 1.93125], [0.0, 2.731, 1.93125], [2.731, 0.0, 5.79375], [0.0, 2.731, 5.79375]]}, "structure_after_relaxing_A": {"symbols": ["O", "O", "O", "O", "O", "O", "O", "O", "O", "O", "O", "O", "Ti", "Ti", "Ti", "Ti", "Sr", "Ca", "Sr", "Ca"], "cell": [[5.462, 0.0, 0.0], [0.0, 5.462, 0.0], [0.0, 0.0, 7.745018]], "positions": [[1.190529, 1.540457, 7.44701], [3.945173, 1.21418, -0.001865], [1.516827, 4.24782, 7.746883], [4.271471, 3.921543, 0.298008], [0.170829, 0.255725, 1.936255], [2.477437, 2.557634, 1.936255], [1.190529, 1.540457, 4.170517], [3.945173, 1.21418, 3.874374], [1.516827, 4.24782, 3.870644], [4.271471, 3.921543, 3.574501], [5.291171, -0.255725, 5.808764], [2.984563, 2.904366, 5.808764], [0.0, 0.0, -0.0], [2.731, 2.731, -0.0], [0.0, 0.0, 3.872509], [2.731, 2.731, 3.872509], [2.78313, -0.051185, 1.936255], [0.065265, 2.66761, 1.936255], [2.67887, 0.051185, 5.808764], [-0.065265, 2.79439, 5.808764]]}}], "superlattice": {"thicknesses_A": {"NaSbO₃": 21.1, "Sr₀.₅Ca₀.₅TiO₃": 25.2}, "atoms_held": [1, 3, 6, 8, 11, 14, 17, 20, 23, 26, 29, 31, 34, 36, 39, 42, 45, 48, 51, 53, 56, 59, 63, 66, 70, 73, 76, 79, 82, 85, 89, 92, 95, 98, 102, 105, 108, 111, 115, 118], "structure_before_relaxing_A": {"symbols": ["O", "O", "O", "O", "O", "O", "O", "O", "O", "O", "O", "O", "O", "O", "O", "O", "O", "O", "O", "O", "O", "O", "O", "O", "O", "O", "O", "O", "O", "O", "O", "O", "O", "Sb", "Sb", "Sb", "Sb", "Sb", "Sb", "Sb", "Sb", "Sb", "Sb", "Sb", "Na", "Na", "Na", "Na", "Na", "Na", "Na", "Na", "Na", "Na", "Na", "O", "O", "O", "O", "O", "O", "O", "O", "O", "O", "O", "O", "O", "O", "O", "O", "O", "O", "O", "O", "O", "O", "O", "O", "O", "O", "O", "O", "O", "O", "O", "O", "O", "O", "O", "O", "O", "O", "O", "Ti", "Ti", "Ti", "Ti", "Ti", "Ti", "Ti", "Ti", "Ti", "Ti", "Ti", "Ti", "Ti", "Sr", "Sr", "Sr", "Ca", "Ca", "Ca", "Sr", "Sr", "Sr", "Sr", "Ca", "Ca", "Ca"], "cell": [[5.462, 0.0, 0.0], [0.0, 5.462, 0.0], [0.0, 0.0, 46.241338]], "positions": [[1.125279, 1.59663, 45.897004], [1.125279, 1.59663, 7.317495], [1.125279, 1.59663, 14.979324], [3.856279, 1.13437, 8.006163], [3.856279, 1.13437, 15.667992], [1.605721, 4.32763, 45.897004], [1.605721, 4.32763, 7.317495], [1.605721, 4.32763, 14.979324], [4.336721, 3.86537, 8.006163], [4.336721, 3.86537, 15.667992], [0.47986, 0.122929, 1.915457], [0.47986, 0.122929, 9.577286], [0.47986, 0.122929, 17.239115], [2.25114, 2.853929, 1.915457], [2.25114, 2.853929, 9.577286], [2.25114, 2.853929, 17.239115], [1.125279, 1.59663, 4.175249], [1.125279, 1.59663, 11.837078], [1.125279, 1.59663, 19.498907], [3.856279, 1.13437, 3.48658], [3.856279, 1.13437, 11.148409], [3.856279, 1.13437, 18.810238], [1.605721, 4.32763, 4.175249], [1.605721, 4.32763, 11.837078], [1.605721, 4.32763, 19.498907], [4.336721, 3.86537, 3.48658], [4.336721, 3.86537, 11.148409], [4.336721, 3.86537, 18.810238], [4.98214, 5.339071, 5.746372], [4.98214, 5.339071, 13.408201], [3.21086, 2.608071, 5.746372], [3.21086, 2.608071, 13.408201], [3.21086, 2.608071, 21.07003], [-0.0, -0.0, 0.0], [-0.0, -0.0, 7.661829], [-0.0, -0.0, 15.323658], [2.731, 2.731, 7.661829], [2.731, 2.731, 15.323658], [-0.0, -0.0, 3.830914], [-0.0, -0.0, 11.492743], [-0.0, -0.0, 19.154572], [2.731, 2.731, 3.830914], [2.731, 2.731, 11.492743], [2.731, 2.731, 19.154572], [2.770558, 5.263911, 1.915457], [2.770558, 5.263911, 9.577286], [2.770558, 5.263911, 17.239115], [5.422442, 2.532911, 1.915457], [5.422442, 2.532911, 9.577286], [5.422442, 2.532911, 17.239115], [2.691442, 0.198089, 5.746372], [2.691442, 0.198089, 13.408201], [0.039558, 2.929089, 5.746372], [0.039558, 2.929089, 13.408201], [0.039558, 2.929089, 21.07003], [1.190529, 1.540457, 22.708276], [1.190529, 1.540457, 30.453294], [1.190529, 1.540457, 38.198312], [3.945173, 1.21418, 23.004419], [3.945173, 1.21418, 30.749437], [3.945173, 1.21418, 38.494455], [3.945173, 1.21418, 46.239473], [1.516827, 4.24782, 23.008149], [1.516827, 4.24782, 30.753167], [1.516827, 4.24782, 38.498185], [4.271471, 3.921543, 23.304292], [4.271471, 3.921543, 31.04931], [4.271471, 3.921543, 38.794328], [4.271471, 3.921543, 0.298008], [0.170829, 0.255725, 24.942539], [0.170829, 0.255725, 32.687557], [0.170829, 0.255725, 40.432575], [2.477437, 2.557634, 24.942539], [2.477437, 2.557634, 32.687557], [2.477437, 2.557634, 40.432575], [1.190529, 1.540457, 27.176801], [1.190529, 1.540457, 34.921819], [1.190529, 1.540457, 42.666837], [3.945173, 1.21418, 26.880658], [3.945173, 1.21418, 34.625676], [3.945173, 1.21418, 42.370694], [1.516827, 4.24782, 26.876928], [1.516827, 4.24782, 34.621946], [1.516827, 4.24782, 42.366964], [4.271471, 3.921543, 26.580785], [4.271471, 3.921543, 34.325803], [4.271471, 3.921543, 42.070821], [5.291171, 5.206275, 21.07003], [5.291171, 5.206275, 28.815048], [5.291171, 5.206275, 36.560066], [5.291171, 5.206275, 44.305084], [2.984563, 2.904366, 28.815048], [2.984563, 2.904366, 36.560066], [2.984563, 2.904366, 44.305084], [-0.0, -0.0, 23.006284], [-0.0, -0.0, 30.751302], [-0.0, -0.0, 38.49632], [2.731, 2.731, 23.006284], [2.731, 2.731, 30.751302], [2.731, 2.731, 38.49632], [2.731, 2.731, -0.0], [-0.0, -0.0, 26.878793], [-0.0, -0.0, 34.623811], [-0.0, -0.0, 42.368829], [2.731, 2.731, 26.878793], [2.731, 2.731, 34.623811], [2.731, 2.731, 42.368829], [2.78313, 5.410815, 24.942539], [2.78313, 5.410815, 32.687557], [2.78313, 5.410815, 40.432575], [0.065265, 2.66761, 24.942539], [0.065265, 2.66761, 32.687557], [0.065265, 2.66761, 40.432575], [2.67887, 0.051185, 21.07003], [2.67887, 0.051185, 28.815048], [2.67887, 0.051185, 36.560066], [2.67887, 0.051185, 44.305084], [5.396735, 2.79439, 28.815048], [5.396735, 2.79439, 36.560066], [5.396735, 2.79439, 44.305084]]}, "structure_after_relaxing_A": {"symbols": ["O", "O", "O", "O", "O", "O", "O", "O", "O", "O", "O", "O", "O", "O", "O", "O", "O", "O", "O", "O", "O", "O", "O", "O", "O", "O", "O", "O", "O", "O", "O", "O", "O", "Sb", "Sb", "Sb", "Sb", "Sb", "Sb", "Sb", "Sb", "Sb", "Sb", "Sb", "Na", "Na", "Na", "Na", "Na", "Na", "Na", "Na", "Na", "Na", "Na", "O", "O", "O", "O", "O", "O", "O", "O", "O", "O", "O", "O", "O", "O", "O", "O", "O", "O", "O", "O", "O", "O", "O", "O", "O", "O", "O", "O", "O", "O", "O", "O", "O", "O", "O", "O", "O", "O", "O", "Ti", "Ti", "Ti", "Ti", "Ti", "Ti", "Ti", "Ti", "Ti", "Ti", "Ti", "Ti", "Ti", "Sr", "Sr", "Sr", "Ca", "Ca", "Ca", "Sr", "Sr", "Sr", "Sr", "Ca", "Ca", "Ca"], "cell": [[5.462, 0.0, 0.0], [0.0, 5.462, 0.0], [0.0, 0.0, 46.241338]], "positions": [[1.163908, 1.53438, 45.870302], [1.125279, 1.59663, 7.317495], [1.125217, 1.595864, 14.961467], [3.856279, 1.13437, 8.006163], [3.853807, 1.130309, 15.658422], [1.495253, 4.208867, 45.980931], [1.605721, 4.32763, 7.317495], [1.608143, 4.329959, 14.998641], [4.336721, 3.86537, 8.006163], [4.336985, 3.864456, 15.661792], [0.460924, 0.141354, 1.932788], [0.47986, 0.122929, 9.577286], [0.453749, 0.170232, 17.225736], [2.332851, 2.782832, 1.915628], [2.25114, 2.853929, 9.577286], [2.266194, 2.790735, 17.225483], [1.125055, 1.596547, 4.193648], [1.125279, 1.59663, 11.837078], [1.131485, 1.592059, 19.519437], [3.8517, 1.124025, 3.502639], [3.856279, 1.13437, 11.148409], [3.820112, 1.080942, 18.917269], [1.60539, 4.331003, 4.162319], [1.605721, 4.32763, 11.837078], [1.640878, 4.354621, 19.337018], [4.342018, 3.865828, 3.479148], [4.336721, 3.86537, 11.148409], [4.34043, 3.852834, 18.771016], [4.977663, 5.330779, 5.75446], [4.98214, 5.339071, 13.408201], [3.213812, 2.614645, 5.74874], [3.21086, 2.608071, 13.408201], [3.071083, 2.785676, 21.062655], [-0.004251, -0.004006, 0.031111], [0.0, 0.0, 7.661829], [-0.003486, 0.003379, 15.314791], [2.731, 2.731, 7.661829], [2.732836, 2.726145, 15.314796], [-0.002988, 0.006591, 3.845006], [0.0, 0.0, 11.492743], [0.005923, -0.020607, 19.135976], [2.731616, 2.730796, 3.833511], [2.731, 2.731, 11.492743], [2.735644, 2.726315, 19.139395], [2.768388, 5.292497, 1.887151], [2.770558, 5.263911, 9.577286], [2.757457, 5.266242, 17.228055], [5.44541, 2.585385, 1.865239], [5.422442, 2.532911, 9.577286], [5.439235, 2.541793, 17.214793], [2.688836, 0.198297, 5.739538], [2.691442, 0.198089, 13.408201], [0.040331, 2.931772, 5.746951], [0.039558, 2.929089, 13.408201], [0.002942, 2.81203, 21.308344], [1.292329, 1.444319, 22.824289], [1.190529, 1.540457, 30.453294], [1.198768, 1.552144, 38.197571], [4.023599, 1.285481, 23.167596], [3.945173, 1.21418, 30.749437], [3.9637, 1.226711, 38.528236], [3.875468, 1.158579, 46.422735], [1.462647, 4.184612, 22.984385], [1.516827, 4.24782, 30.753167], [1.5301, 4.26662, 38.461016], [4.189601, 4.008132, 23.332415], [4.271471, 3.921543, 31.04931], [4.28801, 3.934241, 38.791108], [4.264605, 3.895279, 0.243881], [0.21653, 0.203109, 24.970498], [0.170829, 0.255725, 32.687557], [0.219604, 0.211939, 40.433032], [2.452019, 2.613239, 24.969917], [2.477437, 2.557634, 32.687557], [2.442247, 2.611194, 40.420559], [1.213277, 1.552574, 27.195296], [1.190529, 1.540457, 34.921819], [1.185325, 1.52104, 42.636692], [3.969327, 1.221183, 26.864178], [3.945173, 1.21418, 34.625676], [3.944707, 1.205859, 42.249361], [1.550055, 4.267513, 26.940457], [1.516827, 4.24782, 34.621946], [1.492007, 4.223627, 42.465352], [4.30373, 3.920555, 26.596011], [4.271471, 3.921543, 34.325803], [4.261939, 3.917091, 42.070611], [5.204517, 5.300553, 21.065543], [5.282709, 5.21222, 28.825658], [5.291171, 5.206275, 36.560066], [5.175053, 5.291247, 44.304165], [3.003265, 2.897904, 28.826578], [2.984563, 2.904366, 36.560066], [3.058866, 2.775576, 44.291842], [0.013657, 0.017153, 23.057861], [0.0, 0.0, 30.751302], [-0.021975, -0.042913, 38.480816], [2.737293, 2.739877, 23.062313], [2.731, 2.731, 30.751302], [2.688672, 2.708835, 38.502783], [2.737659, 2.738976, 0.076088], [-0.048383, -0.039449, 26.890026], [0.0, 0.0, 34.623811], [0.024865, 0.059285, 42.328864], [2.665204, 2.726072, 26.909379], [2.731, 2.731, 34.623811], [2.786035, 2.764578, 42.39431], [2.751715, 5.417589, 24.971311], [2.78313, 5.410815, 32.687557], [2.768923, 5.394741, 40.420117], [0.0044, 2.637458, 24.912552], [0.065265, 2.66761, 32.687557], [0.040518, 2.642037, 40.418084], [2.717781, 0.079085, 21.230063], [2.675188, 0.056406, 28.829849], [2.67887, 0.051185, 36.560066], [2.699137, 0.10832, 44.272704], [5.38054, 2.784927, 28.818213], [5.396735, 2.79439, 36.560066], [5.488837, 2.884682, 44.24655]]}}, "run_times": ["r²SCAN relaxation of a strained layer in the DFT code, 4 runs (20 atoms): 38 to 76 s each on 16 vCPUs (AMD EPYC, Intel Xeon).", "r²SCAN bands and permittivity of a strained layer in the DFT code, 2 runs (20 atoms): 64 to 65 s each on 16 vCPUs (AMD EPYC).", "r²SCAN, HSE06, dielectric-dependent hybrid and spin–orbit levels of a strained layer in the DFT code, 2 runs (20 atoms): 73 to 105 s each on 16 vCPUs (AMD EPYC).", "r²SCAN relaxation of the superlattice (120 atoms): 217 s on 16 vCPUs (AMD EPYC)."]}